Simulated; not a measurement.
{"formula": "TiCuIn", "space_group": "Cmcm", "property": "electric field gradients and quadrupole couplings", "method": {"name": "r²SCAN", "program": "dft", "known_error": "In our tests on 74 crystals, none a known magnet or with a U, 83 quadrupole couplings lay typically 10% from the measured ones, but small ones can be far off, and in four salts with nearly degenerate d orbitals Fe's Mössbauer splittings were mostly 1.6 to 3 times too large."}, "notes": ["The gradients are for atoms at rest. Vzz is the tensor's principal value of largest size. A coupling is the size of eQVzz/h, for the isotope's tabulated quadrupole moment Q (Stone, IAEA, INDC(NDS)-0833, 2021).", "Spin–orbit coupling is left out, which can move the gradients at and beside In. In our tests it moved some heavy elements' by next to nothing, and Bi's in Bi₂Se₃ by over half.", "The gradients are those of the magnetic state, whose order, uneven filling of the orbitals or slight distortion can give a site a gradient or an asymmetry that the structure's symmetry forbids. Where it makes a site's atoms differ, the largest is given. An NQR line leaves out the hyperfine field of that order, which would split it."], "caution": "Some of these results are doubtful; see the notes after them.", "structure": {"cell": {"a": 4.271, "b": 10.818, "c": 4.254}, "sites": [["Ti", "4c", 0, 0.0958, 0.25], ["Cu", "4c", 0, 0.7541, 0.25], ["In", "4c", 0, 0.3998, 0.25]], "relaxed_in": "r²SCAN", "starting_structure": "a calculated one from the Open Quantum Materials Database"}, "values": {"sites": {"Ti": {"Vzz_1e21_V_per_m2": 1.09, "asymmetry": 0.57, "isotope": "49Ti", "quadrupole_coupling_size_MHz": 6.49, "highest_NQR_line_MHz": 1.34}, "Cu": {"Vzz_1e21_V_per_m2": 0.4, "asymmetry": 0.12, "Vzz_axis": "along b", "isotope": "63Cu", "quadrupole_coupling_size_MHz": 2.13, "highest_NQR_line_MHz": 1.07}, "In": {"Vzz_1e21_V_per_m2": -10.0, "asymmetry": 0.48, "isotope": "115In", "quadrupole_coupling_size_MHz": 187, "highest_NQR_line_MHz": 30.5}}}, "ground_state": {"method": "r²SCAN", "program": "dft", "energy_above_hull_meV_per_atom": 43, "magnetic_order": "antiferromagnetic", "kind_of_order_is_decided_in_this_method": false}, "notes_on_the_results": {"notes": ["By Löwdin's projections, Cu's d orbitals hold 9.72 electrons, and dxy + dx²−y² − (dxz + dyz)/2 − dz² is +0.01, with z along the axis of Vzz. These counts move charge from anions to cations, so they compare only between sites with like neighbours, and to about 0.03 electron. A positive imbalance makes Vzz more positive, but uneven p orbitals, which aren't counted, often outweigh it.", "At Ti and In, a coarser mesh of k-points may change the gradient by up to a quarter, or by 0.04 × 10²¹ V/m² where it is small.", "The remaining notes are on the crystal's structure and ground state.", "The magnetic order is undecided, since the lowest states are too close to rank with confidence. DFT often gives a metal weak moments that the real one lacks, so this one's may not be real."]}, "run_times": {"this_property": ["r²SCAN single point with electric field gradients, 2 runs (12 atoms, spin-polarised): 60 s (420 k-points) and 2.5 min (968 k-points) on 16 vCPUs (AMD EPYC).", "r²SCAN single point (12 atoms, 480 k-points, spin-polarised): 81 s on 16 vCPUs (AMD EPYC).", "Together these used 78 vCPU-minutes."]}}